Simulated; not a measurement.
{"series": "surface segregation, as the cover changes (dopant: Sb; crystal: Si; face: (001)-2×1; strain: strained by +3.0% in its plane)", "what_changes": "the cover", "about": "These values are gathered from the members' own records, and the series may have further members that aren't given here. A pair of members is compared in the methods that have both. The methods disagree on it if two put it in opposite orders, each by more than any stated margin, and it's otherwise too close to tell if one is within that margin. Signs are counted likewise. A percentage is null where the mean size is within the margin. Agreement between methods doesn't show that they're right.", "quantities": [{"quantity": "the segregation energy from a deep layer to the lowest site in the outermost layer of the atoms that it replaces, with any cover left in place, in eV", "methods_and_checks": ["Plane-wave PAW DFT on slabs in the DFT code, with no zero-point terms. The structures were relaxed with r²SCAN+rVV10, and any other method is a single point on those. This sort of step missed our check against measurements. Against 6 measured segregation enthalpies on Si(001) and Ge(001), r²SCAN+rVV10 was off by 0.29 eV on average (53% of their mean size), and too low in 4. On the same structures the error was 0.30 eV (53%) in HSE06-D3(BJ), 0.26 eV (47%) in rev-vdW-DF2, 0.28 eV (51%) in RPBE. Of 9 differences over 0.3 eV between those cases, r²SCAN+rVV10 had the right sign in 8, and was off by 0.39 eV (72%) on average. The references are all one laboratory's, from growth that may not have reached equilibrium, and no compound was checked. RPBE has no dispersion term, so can put a state that dispersion binds, as it does a large adsorbed molecule, far too high. The methods' agreement is therefore also counted without it. "], "members": [{"member": "H", "note": "The program warned of one of its states in HSE06-D3(BJ).", "r²SCAN+rVV10": 0.29, "HSE06-D3(BJ)": 0.36, "rev-vdW-DF2": 0.26, "RPBE": 0.25}, {"member": "none", "note": "Its own record lists a doubt. In one of its states a bare dimer is flat, and the methods disagree on what that costs. Its deep reference's carrier is trapped far from the dopant, so the value depends on that depth. The program warned of one of its states in HSE06-D3(BJ).", "r²SCAN+rVV10": -1.5, "HSE06-D3(BJ)": -1.33, "rev-vdW-DF2": -1.38, "RPBE": -1.42}], "agreement": {"margin": 0.03, "all methods but RPBE": {"on_each_member's_sign": {"agree": 2, "disagree": 0}, "on_each_pair's_order": {"agree": 1, "disagree": 0}}, "all methods": {"on_each_member's_sign": {"agree": 2, "disagree": 0}, "on_each_pair's_order": {"agree": 1, "disagree": 0}}, "HSE06-D3(BJ) against r²SCAN+rVV10": {"on_each_member's_sign": {"agree": 2, "disagree": 0}, "on_each_pair's_order": {"agree": 1, "disagree": 0}, "mean_difference": 0.12, "mean_absolute_difference_as_percent_of_the_mean_size": 13.4, "mean_absolute_difference_in_changes_between_members_as_percent_of_their_mean_size": 5.6}, "rev-vdW-DF2 against r²SCAN+rVV10": {"on_each_member's_sign": {"agree": 2, "disagree": 0}, "on_each_pair's_order": {"agree": 1, "disagree": 0}, "mean_difference": 0.045, "mean_absolute_difference_as_percent_of_the_mean_size": 8.4, "mean_absolute_difference_in_changes_between_members_as_percent_of_their_mean_size": 8.4}, "RPBE against r²SCAN+rVV10": {"on_each_member's_sign": {"agree": 2, "disagree": 0}, "on_each_pair's_order": {"agree": 1, "disagree": 0}, "mean_difference": 0.02, "mean_absolute_difference_as_percent_of_the_mean_size": 6.7, "mean_absolute_difference_in_changes_between_members_as_percent_of_their_mean_size": 6.7}}}, {"quantity": "the segregation energy from a deep layer to the lowest site in the second outermost layer of the atoms that it replaces, with any cover left in place, in eV", "methods_and_checks": ["Plane-wave PAW DFT on slabs in the DFT code, with no zero-point terms. The structures were relaxed with r²SCAN+rVV10, and any other method is a single point on those. This sort of step missed our check against measurements. Against 6 measured segregation enthalpies on Si(001) and Ge(001), r²SCAN+rVV10 was off by 0.29 eV on average (53% of their mean size), and too low in 4. On the same structures the error was 0.30 eV (53%) in HSE06-D3(BJ), 0.26 eV (47%) in rev-vdW-DF2, 0.28 eV (51%) in RPBE. Of 9 differences over 0.3 eV between those cases, r²SCAN+rVV10 had the right sign in 8, and was off by 0.39 eV (72%) on average. The references are all one laboratory's, from growth that may not have reached equilibrium, and no compound was checked. RPBE has no dispersion term, so can put a state that dispersion binds, as it does a large adsorbed molecule, far too high. The methods' agreement is therefore also counted without it. "], "members": [{"member": "H", "note": "The program warned of one of its states in HSE06-D3(BJ).", "r²SCAN+rVV10": -0.11, "HSE06-D3(BJ)": -0.05, "rev-vdW-DF2": -0.12, "RPBE": -0.11}, {"member": "none", "note": "Its own record lists a doubt. In one of its states a bare dimer is flat, and the methods disagree on what that costs. Its deep reference's carrier is trapped far from the dopant, so the value depends on that depth. The program warned of one of its states in HSE06-D3(BJ).", "r²SCAN+rVV10": -0.45, "HSE06-D3(BJ)": -0.41, "rev-vdW-DF2": -0.46, "RPBE": -0.47}], "agreement": {"margin": 0.03, "all methods but RPBE": {"on_each_member's_sign": {"agree": 2, "disagree": 0}, "on_each_pair's_order": {"agree": 1, "disagree": 0}}, "all methods": {"on_each_member's_sign": {"agree": 2, "disagree": 0}, "on_each_pair's_order": {"agree": 1, "disagree": 0}}, "HSE06-D3(BJ) against r²SCAN+rVV10": {"on_each_member's_sign": {"agree": 2, "disagree": 0}, "on_each_pair's_order": {"agree": 1, "disagree": 0}, "mean_difference": 0.05, "mean_absolute_difference_as_percent_of_the_mean_size": 17.9, "mean_absolute_difference_in_changes_between_members_as_percent_of_their_mean_size": 5.9}, "rev-vdW-DF2 against r²SCAN+rVV10": {"on_each_member's_sign": {"agree": 2, "disagree": 0}, "on_each_pair's_order": {"agree": 1, "disagree": 0}, "mean_difference": -0.01, "mean_absolute_difference_as_percent_of_the_mean_size": 3.6, "mean_absolute_difference_in_changes_between_members_as_percent_of_their_mean_size": 0.0}, "RPBE against r²SCAN+rVV10": {"on_each_member's_sign": {"agree": 2, "disagree": 0}, "on_each_pair's_order": {"agree": 1, "disagree": 0}, "mean_difference": -0.01, "mean_absolute_difference_as_percent_of_the_mean_size": 3.6, "mean_absolute_difference_in_changes_between_members_as_percent_of_their_mean_size": 5.9}}}]}